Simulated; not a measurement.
{"step": "Mo((CH3)3CN)2(N(CH3)2)(NH2)* → Mo((CH3)3CN)2(N(CH3)2)(NH)* + H*", "face": "β-Mo₂N(001)", "about": "Part of a network of reactions for the thermal atomic layer deposition of Mo2N on itself. The slab was cut from the crystal at rev-vdW-DF2's lattice (a = 4.244, c = 7.987 Å), and is 10.3 Å thick, with its lowest 67% of atoms held and Mo and N outermost. In rev-vdW-DF2 it had the lowest surface energy of 12 endings with the film's own formula, of 8 low-index faces that aren't polar, each in its smallest cell. In rev-vdW-DF2's tests of this slab with Cl, CO and an adatom, a finer k-mesh than the energies' moved an energy of adsorption by up to 0.03 eV (1.3%), a wider cell (where the site was the same) by 0.01 eV (0.4%), and more held layers by 0.01 eV (0.6%), where the percentages are of those energies' mean size. In rev-vdW-DF2 3.5% of the bulk crystal's phonon modes are imaginary, down to 125i cm⁻¹, so it may distort, though this slab didn't. By that functional's static energies this ending would take up more N wherever the film is stable, so a lone fragment here binds to a face that would probably be partly covered. Vibrations are taken on a rigid slab, so by the reduced mass the stretch of a bond to one of its N, other than H's, can be a quarter or more too low. The film is taken to be this form of the crystal, though it may grow in another, or be amorphous.", "method": "Plane-wave PAW DFT in our DFT code. rev-vdW-DF2 made the structures and vibrations, from starts that learned potentials proposed, and r²SCAN+rVV10, optB88-vdW and RPBE are single points on those structures. optB88-vdW is close kin to rev-vdW-DF2, so their agreement shows little, and RPBE has no dispersion, so it binds large fragments too weakly. A star marks what is adsorbed. Each fragment is alone in its cell on a clean face, where a film that grows is crowded and rough. Energies are electronic, with no zero-point energy unless they say so. The slab is Mo108N54, with its lowest 108 atoms held, in a cell of 1.62 nm² by 27.5 Å, with a dipole correction. Its k-mesh is 2×2 shifted for structures and 2×2 shifted for energies, which are extrapolated from a Gaussian smearing of 0.2 eV. Each energy had a search for lower electronic states. rev-vdW-DF2's also tested for a magnet, and the other methods have spin only where it found one. Wavenumbers are with the slab held still, so by the reduced mass the stretch of a bond to one of its atoms is too low, by up to about half where that atom is much the lighter. Reactants and products are each at their lowest found, and apart, from runs that aren't among those timed here. Atoms count as bonded within 1.22 times the sum of their covalent radii plus 0.1 Å, and hollows of different stacking aren't told apart.", "search": "The learned potential PET-MAD began 18 scans and 40 guesses with the bonds half made, and refined the lowest, which it also tried at 24 other places. Another learned potential climbed from 32 copies of the lowest tops. DFT tried 2 of the lowest paths, and a lower one may exist. Moves between sites and conformers are taken to be faster than the step. One calculator jumped between all these structures, which is the likely cause of any warning on its trajectory's energy.", "known_errors": ["Against 15 barriers of small molecules on Ru, Rh, Ir and NiAl, derived from measurements (three are those of functionals that match molecular beams, one of them RPBE), the mean absolute error was 0.41 eV (46% of the mean size) in rev-vdW-DF2, 0.50 (55%) in r²SCAN+rVV10, 0.35 (39%) in optB88-vdW and 0.16 (18%) in RPBE. On average rev-vdW-DF2 put the 7 from the gas 0.56 eV (77%) too low, the 5 splittings on the surface 0.29 eV (31%) too low and the 3 recombinations 0.28 eV (22%) too high. In rev-vdW-DF2, 29 differences between them of over 0.2 eV (0.87 on average) were 58% off, and 86% had the right sign. So rev-vdW-DF2 missed our pass mark (0.2 eV and 25%, with differences under 50% off and 85% right in sign). RPBE met it. Trends between faces are barely tested. No measured case had a halogen, a precursor or a large ligand, or was on Mo or a silicide.", "In all 26 whole reactions that were checked against tabulated enthalpies (of metal halides, carbonyls and RuO₄), all four methods put the way from the gaseous precursor to the film too far uphill, by a mean 1.6 to 1.9 eV a molecule (47% to 57% of the mean size). Their spread doesn't show this error, and how it's shared among the steps is unknown.", "A random 162 steps were searched again on PET-MAD alone, about three times as hard and from another seed. In rev-vdW-DF2 its top was over 0.1 eV lower (about 14% of a typical barrier) in 24, and that much higher in 11. Only 10 of the lower ones were converged saddles that lead to the products, and those were at most 0.5 eV lower.", "As a test of the program alone, VASP made r²SCAN+rVV10 single points on the same structures for 1099 steps of smaller fragments without spin. Its barriers differed from our DFT code's by a mean 0.004 eV (0.6% of their mean size), and by at most 0.03."], "outcome": "The top is a saddle that was converged on DFT's forces, with a negative curvature along its mode. DFT relaxations from its two sides gave the structures before and after it. Those could stop at 0.05 eV/Å, so either may be a shelf and no true minimum.", "top_above_the_reactants_eV": {"rev-vdW-DF2": 1.44, "r²SCAN+rVV10": 1.51, "optB88-vdW": 1.47, "RPBE": 1.52, "range": "0.08 eV, 5% of their mean size (0.07 eV without RPBE)"}, "reaction_energy_eV": {"rev-vdW-DF2": 0.28, "r²SCAN+rVV10": 0.31, "optB88-vdW": 0.32, "RPBE": 0.38, "range": "0.10 eV, 31% of their mean size (0.04 eV without RPBE)", "signs": "agree"}, "rates": {"about": "By transition-state theory, at kT/h over the highest in free energy of the top and the two sides, with no tunnelling, diffusion or count of equivalent paths. Where two fragments meet, a constant is per site, and is to be multiplied by both coverages. The adsorbate's atoms vibrate harmonically on a rigid slab, with imaginary modes and those under 50 cm⁻¹ raised to that, which understates the entropy of what is loosely bound.", "°C": [200, 300, 400], "forward": {"rev-vdW-DF2_zero_point_change_to_the_top_eV": -0.22, "rev-vdW-DF2_prefactor_over_the_top_at_300_°C_per_s": "9.2e+12", "log10_rate_constant_per_s": {"rev-vdW-DF2": [0.0, 2.3, 4.0], "r²SCAN+rVV10": [-0.8, 1.7, 3.4], "optB88-vdW": [-0.4, 2.0, 3.7], "RPBE": [-0.9, 1.6, 3.3], "range": [0.9, 0.7, 0.7], "range_without_RPBE": [0.8, 0.6, 0.6]}}, "backward": {"rev-vdW-DF2_zero_point_change_to_the_top_eV": 0.01, "rev-vdW-DF2_prefactor_over_the_top_at_300_°C_per_s": "5.1e+12", "log10_rate_constant_per_s": {"rev-vdW-DF2": [0.2, 2.4, 3.9], "r²SCAN+rVV10": [-0.2, 2.1, 3.7], "optB88-vdW": [0.3, 2.5, 4.0], "RPBE": [0.4, 2.6, 4.1], "range": [0.6, 0.5, 0.4], "range_without_RPBE": [0.5, 0.4, 0.3]}}}, "in_rev-vdW-DF2": {"apart": {"Mo((CH3)3CN)2(N(CH3)2)(NH2)*": "Mo to 4 Mo; N to 1 Mo (×4)", "Mo((CH3)3CN)2(N(CH3)2)(NH)*": "Mo to 4 Mo; N to 1 Mo (×4)", "H*": "H to 4 Mo"}, "along_the_path": {"before": {"eV_against_the_top_on_the_structures_mesh": -1.44, "parting_N39–H40_Å": 1.02, "bonded": "Mo to 4 Mo; N to 1 Mo (×4)"}, "top": {"eV_against_the_top_on_the_structures_mesh": 0.0, "parting_N39–H40_Å": 1.49, "bonded": "Mo to 4 Mo; N to 1 Mo (×4); H to 1 Mo"}, "after": {"eV_against_the_top_on_the_structures_mesh": -1.12, "parting_N39–H40_Å": 2.85, "bonded": "Mo to 4 Mo; N to 1 Mo (×4); H to 4 Mo"}}, "at_the_top": {"bonds_to_the_slab_Å": {"Mo1–Mo(s)": [2.73, 2.75, 2.83, 2.92], "N15–Mo(s)": [1.98], "N29–Mo(s)": [2.0], "N34–Mo(s)": [2.2], "N39–Mo(s)": [2.08], "H40–Mo(s)": [1.97]}, "own_bonds_Å": {"C2–C6": 1.54, "C6–C7": 1.54, "C6–C11": 1.54, "Mo1–N15": 1.99, "C6–N15": 1.46, "C16–C20": 1.54, "C20–C21": 1.54, "C20–C25": 1.54, "Mo1–N29": 1.99, "C20–N29": 1.47, "Mo1–N34": 2.24, "C30–N34": 1.47, "N34–C35": 1.47, "Mo1–N39": 2.05}, "bader_charge_e": -1.57, "bader_charges_e": {"Mo1": 1.4, "C2": 0.01, "C6": 0.38, "C7": 0.01, "C11": 0.01, "N15": -1.12, "C16": 0.01, "C20": 0.38, "C21": 0.01, "C25": 0.01, "N29": -1.13, "C30": 0.3, "N34": -1.08, "C35": 0.3, "N39": -1.11}, "work_function_eV": {"clean": 4.16, "with_it": 3.4}, "d_band_centre_of_the_bonded_atoms_when_clean_eV": -0.31, "largest_move_of_a_slab_atom_Å": 0.22, "wavenumbers_cm-1": "1380i 67 68 72 83 86 94 121 132 156 176 201 208 211 219 229 235 237 251 264 269 278 279 290 301 306 332 338 346 355 361 363 384 386 397 438 457 495 503 510 530 538 570 579 606 667 765 770 869 871 886 890 914 915 916 933 961 979 982 992 1005 1006 1008 1055 1105 1111 1148 1156 1166 1177 1180 1185 1188 1191 1280 1286 1321 1324 1346 1351 1354 1378 1400 1405 1410 1414 1415 1420 1423 1425 1426 1434 1436 1440 1444 1445 1452 1453 2754 2763 2775 2782 2874 2875 2885 2887 2927 2929 2959 2960 2967 2968 2993 2995 2999 3003 3017 3018 3024 3025 3088 3093 3350", "structure_Å": "Mo1 0.00 0.00 1.72; C2 -0.45 -2.08 4.27; H3 0.49 -1.55 4.48; H4 -0.67 -2.73 5.13; H5 -1.27 -1.34 4.18; C6 -0.33 -2.89 2.96; C7 0.72 -4.00 3.14; H8 0.38 -4.75 3.88; H9 0.88 -4.52 2.18; H10 1.69 -3.60 3.49; C11 -1.69 -3.55 2.67; H12 -2.05 -4.14 3.53; H13 -1.57 -4.29 1.84; H14 -2.45 -2.80 2.41; N15 0.02 -1.99 1.87; C16 -0.43 2.12 4.30; H17 0.50 1.56 4.50; H18 -1.26 1.39 4.24; H19 -0.62 2.78 5.16; C20 -0.30 2.91 2.99; C21 0.79 3.99 3.16; H22 0.46 4.76 3.87; H23 1.73 3.57 3.52; H24 0.97 4.49 2.18; C25 -1.63 3.64 2.71; H26 -1.95 4.25 3.57; H27 -2.44 2.94 2.46; H28 -1.49 4.36 1.87; N29 0.01 1.99 1.90; C30 2.88 -1.16 2.56; H31 2.82 -1.12 3.67; H32 2.41 -2.08 2.22; H33 3.96 -1.17 2.30; N34 2.22 0.02 1.97; C35 2.88 1.19 2.56; H36 2.41 2.11 2.21; H37 3.96 1.20 2.30; H38 2.81 1.15 3.67; N39 -2.04 -0.02 1.83; H40 -3.22 -0.67 1.17; H41 -2.58 0.72 2.30; Mo(s) 2.17 0.02 -0.23; Mo(s) -2.03 0.02 -0.24; Mo(s) 0.06 2.06 -0.09; Mo(s) 0.11 -2.03 -0.11"}}, "notes": ["Whatever has over nine atoms other than H is in a wider cell than the rest. Each energy is taken against its own cell's clean slab."], "doubts": ["Some of these results are doubtful; see the notes after them."], "notes_on_the_results": {"doubts": ["Mo((CH3)3CN)2(N(CH3)2)(NH)* had the program's warning on its electronic state: density in vacuum.", "The top had the program's warning on its electronic state: density in vacuum."]}, "run_times": ["a search for a fragment's poses with the learned potential PET-MAD (203 atoms): 2,222 s on 16 vCPUs (AMD EPYC).", "a search for a step's saddles with the learned potential PET-MAD (203 atoms): 1,416 s on 16 vCPUs (AMD EPYC).", "rev-vdW-DF2 search for a saddle and its ends in our DFT code, with the learned potential PET-MAD choosing the steps (203 atoms): 4,740 s on 16 vCPUs (Intel Xeon).", "rev-vdW-DF2 relaxation of a slab in our DFT code (162 atoms): 446 s on 16 vCPUs (Intel Xeon).", "rev-vdW-DF2 single point on a slab in our DFT code, with a search for lower electronic states, 3 runs (162 to 203 atoms): 73 to 1,131 s each on 16 vCPUs (AMD EPYC, Intel Xeon).", "r²SCAN+rVV10 single point on a slab in our DFT code, with a search for lower electronic states, 2 runs (162 to 203 atoms): 229 to 409 s each on 16 vCPUs (AMD EPYC).", "optB88-vdW single point on a slab in our DFT code, with a search for lower electronic states, 2 runs (162 to 203 atoms): 88 to 228 s each on 16 vCPUs (Intel Xeon).", "RPBE single point on a slab in our DFT code, with a search for lower electronic states, 2 runs (162 to 203 atoms): 68 to 102 s each on 16 vCPUs (AMD EPYC).", "searches for saddles and their ends with a learned potential, and not DFT (203 atoms): 34 s on one shared H100.", "rev-vdW-DF2 force constants of an adsorbate by finite differences in our DFT code, 7 runs (203 atoms): 1,873 to 3,931 s each on 16 vCPUs (AMD EPYC, Intel Xeon)."]}